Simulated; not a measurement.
{"formula": "AgP3O9", "space_group": "C222_1", "property": "magnetic ground state among collinear orders", "method": {"name": "r²SCAN", "program": "dft", "known_error": "On insulators without a U in our tests, it told rightly whether a magnet has a net moment or is an antiferromagnet in 124 of 135, missed measured ordered moments by 0.4 μB on average, and gave an order to 9 of 22 that really have none. Its competing phases and elements may have used one too. Put on one zero, their energies agreed within 0.13 meV per atom in nine of ten, but about one magnetic run in fifty ended in another state."}, "notes": ["The moments are spins alone, and a site's is that within a sphere whose radius is about 0.4 of its atom's shortest bond.", "A label such as O2 counts that element's sites, in the structure's order."], "caution": "Some of these results are doubtful; see the notes after them.", "values": {"magnetic_order": "antiferromagnetic", "kind_of_order_is_decided_in_this_method": true, "net_moment_μB_per_formula_unit": 0.0, "site_moments_μB": {"Ag": [0.72, -0.72], "O2": [0.04, -0.04], "O4": [0.12, -0.12], "O5": [0.09, -0.09]}, "list_of_orders": [{"order": "the ground state's order (spins opposed in half of the Ag–Ag pairs at 5.24 Å, half at 6.05 Å and all at 6.79 Å)", "energy_meV_per_magnetic_atom": -72}, {"order": "spins opposed in all of the Ag–Ag pairs at 5.24 Å, none at 6.05 Å and all at 6.79 Å", "energy_meV_per_magnetic_atom": -66}, {"order": "spins opposed in none of the Ag–Ag pairs at 5.24 Å, all at 6.05 Å and all at 6.79 Å", "energy_meV_per_magnetic_atom": -65}, {"order": "spins opposed in half of the Ag–Ag pairs at 5.24 Å, half at 6.05 Å and half at 6.79 Å", "energy_meV_per_magnetic_atom": -39}, {"order": "parallel spins", "energy_meV_per_magnetic_atom": 0}]}, "structure": {"cell": {"a": 9.382, "b": 9.817, "c": 6.907}, "sites": [["Ag", "4a", 0.2106, 0, 0], ["P", "4a", 0.7165, 0, 0], ["P", "8c", 0.0067, 0.2907, 0.4634], ["O", "4b", 0, 0.3503, 0.25], ["O", "8c", 0.0323, 0.1447, 0.0232], ["O", "8c", 0.1094, 0.3822, 0.9345], ["O", "8c", 0.1527, 0.325, 0.5403], ["O", "8c", 0.2023, 0.034, 0.6802]], "relaxed_in": "r²SCAN", "starting_structure": "a calculated one from the Alexandria database"}, "ground_state": {"method": "r²SCAN", "program": "dft", "energy_above_hull_meV_per_atom": 70}, "notes_on_the_results": {"notes": ["By their coarse meshes of k-points, the list's energies can be several meV off.", "Spins are opposed in half of the Ag–Ag pairs at 5.25 Å and in half at 6.05 Å.", "This is the lowest state found from ten collinear starts. The list's distances and energies, per Ag, are from rougher runs with fewer k-points, on the structure relaxed from parallel spins. With the two compared states relaxed and with the full k-points, this state lies 83 meV per Ag below parallel spins. The list leaves out further states, from −33 up. In the list, the state at 0 is a metal.", "Without a U, the gap in r²SCAN of a compound with moments on an open d shell can be several times too narrow."]}}